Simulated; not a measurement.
{"formula": "Rb2AgMnBr5", "space_group": "Cmc2_1", "property": "altermagnetism and spin splitting", "method": {"name": "r²SCAN+U+rVV10 (U = 1.7 eV on Mn)", "program": "dft", "known_error": "Its classing of a given order agreed with a second analysis for all 137 antiferromagnets in our tests, so it is as sure as the calculated order and structure."}, "notes": ["The remaining notes are on the crystal's structure and ground state.", "In our tests on five chlorides and bromides, the gap in r²SCAN with a U was up to 1.5 eV too narrow.", "r²SCAN+U+rVV10 can choose the wrong magnetic order, or give one to a crystal that really has none."], "caution": "The crystal's structure or ground state is in some doubt; see the notes after the results.", "values": {"is_altermagnet": false, "largest_spin_moment_within_a_sphere_μB": 4.49, "best_other_order_less_best_altermagnet_meV_per_magnetic_atom": -8.8}, "structure": {"cell": {"a": 4.418, "b": 19.429, "c": 13.009}, "sites": [["Rb", "4a", 0, 0.1113, 0], ["Rb", "4a", 0, 0.1305, 0.3783], ["Ag", "4a", 0, 0.2282, 0.7047], ["Mn", "4a", 0, 0.4073, 0.1617], ["Br", "4a", 0, 0.0399, 0.7347], ["Br", "4a", 0, 0.314, 0.3267], ["Br", "4a", 0, 0.2941, 0.0527], ["Br", "4a", 0, 0.3634, 0.6901], ["Br", "4a", 0, 0.4788, 0.993]], "relaxed_in": "r²SCAN+U+rVV10 (U = 1.7 eV on Mn)", "starting_structure": "a calculated one from the Alexandria database"}, "ground_state": {"method": "r²SCAN+U+rVV10", "program": "dft", "energy_above_hull_meV_per_atom": 29, "magnetic_order": "antiferromagnetic"}, "notes_on_the_results": {"notes": ["In the calculated order, spins are opposed in all of the Mn–Mn pairs at 4.42 Å. The real crystal's pattern can be another.", "It isn't an altermagnet, since a translation takes one spin's atoms to the other's, which makes the two spins' bands the same at every k-point. Of the orders that were searched, the best altermagnet lies 8.8 meV per Mn higher. That compares the best order of each sort on the structure and k-points of the search's rougher runs, and so leaves out what each gains by relaxing.", "The remaining notes are on the crystal's structure and ground state.", "The crystal's relaxation moved far from the starting structure."]}}